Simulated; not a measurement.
{"formula": "CaMo6Te8", "space_group": "R-3", "property": "relaxed structure and formation energy", "method": {"name": "r²SCAN+rVV10", "program": "dft"}, "notes": ["A learned potential took the relaxation's first steps, and DFT finished it. No distortion of lower symmetry was looked for, except any that an order of spins or orbitals brings, so the crystal may be unstable against one.", "The values with spin–orbit coupling rest on a further run, with no atom moved. All the others leave it out.", "The hull is built from a list of measured and predicted phases of these elements, in the same method. Most of those were relaxed by a learned potential and then loosely by DFT, which in a few left the potential's cell as it was.", "In our tests the cohesive energies of 22 transition metals missed by 0.4 eV per atom on average, and a compound carries its elements' errors in proportion.", "The states at the Fermi level are averaged over about 0.1 eV.", "A label such as Te1 counts that element's sites, in the structure's order.", "The formation energy is relative to fcc Ca, bcc Mo and trigonal Te.", "Our list of phases has no other structure of this formula, so none was compared."], "values": {"formation_energy_eV_per_atom": -0.467, "energy_above_hull_meV_per_atom": 27, "cohesive_energy_eV_per_atom": 4.35, "band_gap_eV": 0.0, "states_at_fermi_level_per_eV_per_atom": 0.46, "unenhanced_sommerfeld_coefficient_mJ_per_K2_per_mol_of_atoms": 1.08, "density_g_per_cm3": 7.28, "volume_Å3_per_atom": 24.89, "magnetic_order": "none", "formation_energy_with_spin_orbit_eV_per_atom": -0.461, "band_gap_with_spin_orbit_eV": 0.0, "states_at_fermi_level_with_spin_orbit_per_eV_per_atom": 0.37, "dimensions_of_bonding": 3, "is_polar": false, "nearest_neighbours_Å": {"Mo–Mo": 2.69, "Mo–Te": 2.69, "Ca–Te": 3.01}, "neighbours": {"Ca": "8 Te (2 at 3.01 and 6 at 3.37 Å, the nearest two 180° apart) [CaTe₈ cube]", "Mo": "4 Mo (2 at 2.69 and 2 at 2.72 Å) and 5 Te at 2.69 to 2.96 Å", "Te1": "3 Mo at 2.69 Å and 1 Ca at 3.01 Å", "Te2": "4 Mo at 2.76 to 2.96 Å and 1 Ca at 3.37 Å"}, "lowest_mixture_of_other_formulas": [{"formula": "Mo3Te4", "space_group": "R-3", "share_of_atoms": 0.817, "formation_energy_eV_per_atom": -0.291, "structure_is_from": "the Materials Project"}, {"formula": "CaTe", "space_group": "Fm-3m", "share_of_atoms": 0.133, "formation_energy_eV_per_atom": -1.927, "structure_is_from": "the Materials Project"}, {"formula": "Mo", "share_of_atoms": 0.05}], "energy_above_that_mixture_meV_per_atom": 27}, "structure": {"cell": {"a": 10.106, "c": 12.661}, "sites": [["Ca", "3a", 0, 0, 0], ["Mo", "18f", 0.0121, 0.1591, 0.4119], ["Te", "6c", 0, 0, 0.2379], ["Te", "18f", -0.0025, 0.3626, 0.2503]], "relaxed_in": "r²SCAN+rVV10", "before_relaxation": {"source": "a guess, made by putting other elements into another crystal's structure, and relaxing or resizing it with learned potentials", "space_group": "R-3", "cell": {"a": 10.255, "c": 12.625}, "sites": [["Ca", "3a", 0, 0, 0], ["Mo", "18f", 0.0129, 0.1574, 0.4121], ["Te", "6c", 0, 0, 0.2374], ["Te", "18f", 0.0004, 0.3669, 0.2522]]}}, "notes_on_the_results": {"notes": ["Through its 8 Te, Ca shares edges with 6 Mo, and corners with 18 Mo. Through its 5 Te, Mo shares edges with 1 Ca and 5 Mo, and corners with 3 Ca and 4 Mo (Mo–Te–Mo 123 to 135°).", "The relaxed crystal is itself among the listed phases, one built by analogy with a form of CaMo₆S₈.", "No lower state came from starting with parallel or opposed spins."], "on_the_method": {"known_error": "On compounds with a large volume per atom in our tests, it missed measured formation enthalpies by 0.06 eV per atom and volumes by 1.7% on average. Its competing phases and elements may have used any of our builds. Put on one zero, their energies agreed within 0.13 meV per atom in nine of ten, but about one magnetic run in fifty ended in another state."}}, "run_times": {"relaxation_and_ground_state": ["The learned potential PET-MAD, first guess at the structure, which DFT may not use (15 atoms): 10 s on 4 vCPUs (Intel Xeon).", "r²SCAN+rVV10 single point (15 atoms, 32 k-points, spin-polarised): 26 s on 4 vCPUs (Intel Xeon).", "r²SCAN+rVV10 single point, 11 runs: from 5 s (15 atoms, 108 k-points, light settings) to 31 s (15 atoms, 108 k-points, spin-polarised, light settings) on 16 vCPUs (AMD EPYC), summing to 2.4 min.", "r²SCAN+rVV10 relaxation (15 atoms, 108 k-points, 6 steps): 15 s on 16 vCPUs (AMD EPYC).", "r²SCAN+rVV10 single point with band energies (15 atoms, 128 k-points, bands at 112 k-points): 18 s on 16 vCPUs (AMD EPYC).", "r²SCAN+rVV10 single point with density of states (15 atoms, 54 k-points, 432-point k-mesh for the density of states): 16 s on 16 vCPUs (AMD EPYC).", "r²SCAN+rVV10+SOC single point with density of states (15 atoms, 54 k-points, 432-point k-mesh for the density of states): 38 s on 16 vCPUs (AMD EPYC).", "Together these used 64 vCPU-minutes."]}}